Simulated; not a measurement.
{"property": "capture of carriers at a defect's level", "host": "α-quartz SiO₂", "formula": "SiO2", "space_group": "P3_221", "defect": "N on a site of O next to an interstitial F", "symbol": "N_O–F_i", "level": "(+1/0)", "series": ["Capture at the levels of N_O–F_i in α-quartz SiO₂", "Capture at the (+1/0) level of N_O in α-quartz SiO₂, alone and with a neighbouring defect", "Capture at the (+1/0) level of F_i in α-quartz SiO₂, alone and with a neighbouring defect"], "method": "Every value is calculated by DFT, and not measured, in our plane-wave PAW DFT code. Each is under its method's name: the screened hybrid HSE06; DD-r²SCAN, which is r²SCAN with a share of 1/ε∞ = 0.417 of unscreened exact exchange; the middle-range hybrid HISS; or plain r²SCAN, whose gap is too narrow. The cell has 144 sites, on r²SCAN's lattice, with one mean-value k-point and smooth cutoffs centred on 510 eV (HSE06 and HISS) and 570 eV (DD-r²SCAN and r²SCAN). Each charge's start came from a search of many sites, shapes and spins in r²SCAN and HSE06, on an earlier build. HSE06 relaxed those starts. To find two states that a downhill path joins, one charge's structure is then given the other charge and relaxed. Each method relaxed both states at those spins, and followed each along the line through the minima, with closed shells kept unpolarised. Lower electronic states were searched for at both minima's structures, and not at the other points. The points take a looser SCF tolerance than the default, which moved a test's energy by under 0.2 meV. Where the carrier leaves its orbital on the defect, the difference of the two curves is extended as a straight line. Levels have Kumagai and Oba's correction (Phys. Rev. B 89, 195205), and count from that method's own band edges. The ions beyond the cell are added, as a second vibration that a point charge displaces, to the relaxation energies, Huang–Rhys factors, light, barriers and cross-sections. Cross-sections follow Alkauskas, Yan and Van de Walle (Phys. Rev. B 90, 075202), on each method's anharmonic curves. All take HSE06's electron–phonon coupling with the bands within 26 meV of the edge, uncorrected for the cell's charge, and a point charge's Sommerfeld factor at HSE06's harmonic mean mass. That analysis is by our own code. There is no spin–orbit coupling, dispersion term, vibrational entropy or narrowing of the gap by vibrations.", "lab_check": {"result": "This kind missed most of the marks that were set before it was compared with measurements. Only its levels passed. The figures are HSE06's, mostly for Si, Ge and GaN, and no gate oxide or silicon nitride was checked.", "levels": "Passed in HSE06 and DD-r²SCAN, and missed in the other two. 55 of 57 were found, and missed by 0.13 eV on average (10% of the gap), and by up to 0.67. DD-r²SCAN's missed by 0.13, HISS's by 0.18 and r²SCAN's by 0.28. Differences within a host missed by 0.14 eV, which is 90% of their mean size, though those over 0.2 eV had the right sign in 93% of pairs. The only three in oxides (Ga₂O₃ and ZnO) were all about 0.4 eV too shallow (34 to 71% of their depth). HSE06's gaps of GaN and AlN are 8% too narrow, and the other hybrids' 5 to 16% too wide. Oxides' gaps may be further off.", "relaxation_energies": "Missed. 20 were too large by 0.17 eV on average (53% of the measured mean), as an offset and not a factor, and the other hybrids' were larger still. In GaN about 0.07 eV of that comes from how the measured ones are defined. Changes within a host were good to 28%, and those over 0.1 eV had the right sign in 96% of pairs. Ten phonon energies were 37% too low, largely as they leave out the ions beyond the cell.", "light": "Missed. All 16 energies were too low, by 0.45 eV on average (17%; DD-r²SCAN's missed by 12% and HISS's by 11%) and by up to 1.3 in ZnO, though changes over 0.2 eV within a host all had the right sign. Ten widths in GaN were within 11% on average, but their order was unreliable.", "cross_sections": "Missed badly. 30 of 44 got a value. The 16 that release under three times their relaxation energy were off by a median factor of 10, and by up to 10⁵. The other 14 were off by a median factor of about 6,000, and by up to 10¹⁰ or more, nearly all too low, as were all 7 at attractive centres.", "barriers": "Missed. The cross-sections' own had a value for only 11, which missed by 0.02 eV on average, or as much as their size. Of the 16 classical barriers on the curves, 8 were under 0.1 eV, and the rest were 0.12 to 2.3 eV. So a high barrier or a small cross-section here doesn't show that the real capture is slow."}, "known_error": "A random sample, of 69 levels of 25 defects, was repeated in HSE06 in a cell about twice as large, at one k-point. In gaps over 2 eV the levels moved by 0.3% of the gap on average, the relaxation energies by 1.5% of their mean and the barriers by 5% of theirs. In narrower gaps those were 1.3%, 7% and 27%, the last mostly in a few cases. Cross-sections typically moved under twofold, but at worst by over 10⁵ (in Ge). By the later, fuller set of those repeats, about one in nine distances between the minima, and one in seven Huang–Rhys factors, moved by 10% or more. Searching 26 crossings in all coordinates changed their barriers by about 20% of their mean, and lowered 5 by over 0.1 eV. In a small cell, VASP's HSE06 repeated 172 sums of the two relaxation energies to 0.3% of their mean in the wider gaps, and to 0.5% in the narrower. In one more it ended in another electronic state, and was 55% higher. A barrier that rests on an extended curve is rough. Searching 61 defects again, with three times the random moves, found a lower state at 7 of their 183 stable charges (4%).", "definitions": "Q is the mass-weighted distance along the straight line from the higher charge's minimum (x = 0) to the lower's (x = 1). A charge's relaxation energy is its energy at the other's structure above its own minimum. Its phonon energy is from the cell's curvature along Q about that minimum, and its Huang–Rhys factor counts the phonons in its relaxation. A barrier on the curves is the least classical energy at which the two states meet, with the carrier at its band's edge. Tunnelling or a crossing off the line can make a real activation energy far lower, and a repulsive centre's field adds to it. Marcus's is (released − λ)²/4λ, for the mean relaxation energy λ, where the two are within twofold. A capture is inverted if it releases more than the final charge's relaxation energy. Light's energies are vertical ones, between the level and that band's edge. They're given where they lie in the gap and both charges keep the carrier on the defect, and don't show that it glows. A width is at half height, for a Gaussian. It takes one vibration along the line for all those in the cell, and so is narrower than they would give wherever soft and stiff ones both take part. A cross-section is for direct capture by many phonons alone, into one final structure, and is the coefficient over √(3kT/m), with the density-of-states mass. It leaves out capture through excited or hydrogen-like states, other vibrations, Auger capture and light, so a real one can be far larger. The carrier is taken to be in its band, though many oxides trap holes by themselves. A host's atom between the sites, with an empty site beside it, has sometimes just swung aside by about 1 Å, with its bonds whole. A small v is a vacancy.", "notes_with_values_in_HSE06_unless_they_name_another_method": ["Some of these results are doubtful; see the notes after them."], "band_gap_eV": {"HSE06": 7.82, "DD-r²SCAN": 10.58, "HISS": 8.97, "r²SCAN": 6.61}, "level_above_valence_band_eV": {"HSE06": 1.7, "DD-r²SCAN": 3.41, "HISS": 2.32, "r²SCAN": 0.91}, "distance_between_the_minima_u½Å": {"HSE06": 1.92, "DD-r²SCAN": 2.01, "HISS": 1.98, "r²SCAN": 1.88}, "longest_move_of_an_atom_Å": {"HSE06": 0.18, "DD-r²SCAN": 0.18, "HISS": 0.19, "r²SCAN": 0.17}, "part_of_each_relaxation_energy_from_ions_beyond_the_cell_eV": 0.33, "states": [{"charge": 1, "net_spin_μB": 1, "structure_in_HSE06": "One F lies between the sites, with 1 N at 1.32 Å, 7 O at 2.55 to 2.99 Å and 4 Si at 2.56 to 3.04 Å. One N lies on a 2-fold site of O, with 1 F at 1.32 Å and 2 Si at 1.85 Å. Those two atoms are 1.32 Å apart. Only an atom's twelve nearest neighbours are counted, and others may be as near as the last.", "relaxation_is_a_rough_one_from_an_extended_curve_in": "r²SCAN", "relaxation_energy_eV": {"HSE06": 1.41, "DD-r²SCAN": 1.62, "HISS": 1.58, "r²SCAN": 1.16}, "phonon_energy_meV": {"HSE06": 48, "DD-r²SCAN": 49, "HISS": 50, "r²SCAN": 46}, "Huang_Rhys_factor": {"HSE06": 25.0, "DD-r²SCAN": 29.0, "HISS": 28.0, "r²SCAN": 21.0}}, {"charge": 0, "net_spin_μB": 0, "structure_in_HSE06": "One F lies between the sites, with 1 N at 1.41 Å, 4 Si at 2.47 to 3.01 Å and 7 O at 2.51 to 2.96 Å. One N lies on a 2-fold site of O, with 1 F at 1.41 Å and 2 Si at 1.71 Å. Those two atoms are 1.41 Å apart. Only an atom's twelve nearest neighbours are counted, and others may be as near as the last.", "relaxation_energy_eV": {"HSE06": 1.6, "DD-r²SCAN": 1.73, "HISS": 1.7, "r²SCAN": 1.48}, "phonon_energy_meV": {"HSE06": 56, "DD-r²SCAN": 57, "HISS": 57, "r²SCAN": 55}, "Huang_Rhys_factor": {"HSE06": 25.0, "DD-r²SCAN": 27.0, "HISS": 27.0, "r²SCAN": 24.0}}], "electron_capture": {"reaction": "N_O–F_i(+1) + e⁻ → N_O–F_i(0)", "centre": "attractive", "energy_released_eV": {"HSE06": 6.12, "DD-r²SCAN": 7.17, "HISS": 6.66, "r²SCAN": 5.7}, "barrier_on_the_curves_eV": {"HSE06": "over 2.5", "DD-r²SCAN": "over 2.5", "HISS": "over 2.5", "r²SCAN": "over 2.5"}, "Marcus's_barrier_eV": {"HSE06": "over 2.5", "DD-r²SCAN": "over 2.5", "HISS": "over 2.5", "r²SCAN": "over 2.5"}, "emitted_light_eV": {"HSE06": 4.52, "DD-r²SCAN": 5.45, "HISS": 4.95, "r²SCAN": 4.21}, "its_width_at_0_K_eV": {"HSE06": 0.77, "DD-r²SCAN": 0.79, "HISS": 0.79, "r²SCAN": 0.76}, "absorbed_light_that_frees_the_carrier_eV": {"HSE06": 7.54, "DD-r²SCAN": 8.79, "HISS": 8.23}, "doubts_on_the_cross_section": "In HSE06 the capture releases over three times its relaxation energy, where one vibration gives far too little, and other routes usually take over. An attractive centre often captures much faster through its hydrogen-like states.", "direct_multiphonon_cross_section_at_300_K_cm²": {"HSE06": "under 1e-24", "DD-r²SCAN": "under 1e-24", "HISS": "under 1e-24", "r²SCAN": "under 1e-24"}, "in_HSE06": {"coupling_eV_per_u½Å": 0.027, "coupling_taken_at": "N_O–F_i(0)", "Sommerfeld_factor_at_300_K": 25.0}}, "hole_capture": {"reaction": "N_O–F_i(0) + h⁺ → N_O–F_i(+1)", "centre": "neutral", "energy_released_eV": {"HSE06": 1.7, "DD-r²SCAN": 3.41, "HISS": 2.32, "r²SCAN": 0.91}, "barrier_rests_on_an_extended_curve_in": "HSE06 and r²SCAN", "barrier_on_the_curves_eV": {"HSE06": 0.02, "r²SCAN": 0.02}, "Marcus's_barrier_eV": {"HSE06": 0.01, "DD-r²SCAN": 0.45, "HISS": 0.07, "r²SCAN": 0.03}, "emitted_light_eV": {"HSE06": 0.29, "DD-r²SCAN": 1.79, "HISS": 0.74}, "its_width_at_0_K_eV": {"DD-r²SCAN": 0.77}, "absorbed_light_that_frees_the_carrier_eV": {"HSE06": 3.3, "DD-r²SCAN": 5.13, "HISS": 4.02, "r²SCAN": 2.39}, "direct_multiphonon_cross_section_at_300_K_cm²": {"HSE06": 7.1e-16, "DD-r²SCAN": 5.4e-20, "HISS": 1.4e-16, "r²SCAN": 6.7e-16}, "its_range_among_the_hybrids_in_decades": 4.1, "in_HSE06": {"coupling_eV_per_u½Å": 0.0083, "coupling_taken_at": "N_O–F_i(+1)", "Sommerfeld_factor_at_300_K": 1.0, "coefficient_at_300_K_cm³_per_s": 4e-09, "cross_section_cm²": {"150 K": 9.8e-16, "450 K": 5.8e-16}, "its_activation_energy_near_300_K_eV": -0.01}}, "agreement_between_methods": {"the_level_lies": {"in the gap's lower half": "HSE06, DD-r²SCAN, HISS and r²SCAN"}, "the_lower_barrier_on_the_curves_is": {"the hole's": "HSE06, DD-r²SCAN, HISS and r²SCAN"}, "the_electron's_capture_is": {"inverted": "HSE06, DD-r²SCAN, HISS and r²SCAN"}, "the_hole's_capture_is": {"inverted": "HSE06, DD-r²SCAN and HISS", "not inverted": "r²SCAN"}, "range_of_λ_among_the_hybrids_as_percent_of_its_mean": 10}, "atoms_in_HSE06": {"orbital_that_takes_the_carrier": "By Löwdin's projections at x = 0.5 and one k-point, which can make like atoms differ, it has 69% on N1 (mostly p) and 14% on F1 (mostly p), and 0% on the half of the atoms that is furthest from the defect.", "bonds_and_near_distances_that_change_most_Å_from_+1_to_0": ["Si2–N1 1.851 → 1.710", "Si1–N1 1.845 → 1.713", "F1–N1 1.318 → 1.410", "Si1–O3 1.574 → 1.609", "O1–Si2 1.578 → 1.608", "Si2–O2 1.577 → 1.603"], "columns": "atom | place at x = 0, in Å from the defect's middle | move to x = 1, in Å | moments at x = 0 and 1, in μB | Bader charges likewise", "nearest_atoms": ["F1 | -0.62 -0.12 -0.18 | -0.03 0.11 -0.14 | 0.18 0.00 | -0.29 -0.40", "N1 | 0.62 0.12 0.18 | 0.04 0.03 -0.02 | 0.68 0.00 | -0.59 -1.25", "Si1 | 1.75 -1.08 -0.65 | -0.06 0.09 0.04 | 0.03 0.00 | 3.31 3.32", "Si2 | 0.56 1.53 1.37 | -0.01 -0.10 -0.08 | 0.03 0.00 | 3.31 3.32", "O1 | 0.05 2.72 0.46 | -0.07 0.02 0.09 | 0.02 0.00 | -1.66 -1.67", "O2 | 2.05 1.65 1.87 | -0.02 0.01 -0.01 | 0.00 0.00 | -1.66 -1.67", "O3 | 2.53 -0.27 -1.75 | 0.02 -0.08 -0.05 | 0.02 0.00 | -1.66 -1.68"]}, "curves_in_HSE06": {"columns": "x | Q in u½Å | the cell's energy in eV above its own minimum, of N_O–F_i(+1) | of N_O–F_i(0). Brackets mark a point that the curve leaves out, as one charge's electrons are changing their state there or before it, and a dash one that wasn't obtained.", "points": ["-1.67 | -3.21 | 2.586 | 7.536", "-1.20 | -2.31 | 1.388 | 5.399", "-0.77 | -1.49 | 0.589 | 3.660", "-0.36 | -0.70 | 0.134 | 2.263", "0.00 | 0.00 | 0.000 | 1.267", "0.25 | 0.48 | 0.066 | 0.732", "0.50 | 0.96 | 0.268 | 0.334", "0.75 | 1.44 | 0.608 | 0.086", "1.00 | 1.92 | 1.081 | 0.000", "1.32 | 2.54 | (1.829) | 0.151", "1.64 | 3.15 | (2.574) | 0.612", "1.95 | 3.76 | – | 1.412", "2.27 | 4.38 | – | 2.613"]}, "host_crystal": {"primitive_cell_Å": ["4.9192 0.0000 0.0000", "-2.4596 4.2602 0.0000", "0.0000 0.0000 5.4160"], "supercell_matrix": [[-2, 1, 0], [-2, -3, 0], [2, 1, 2]], "nearest_image_Å": 13, "means_over_directions_in_r²SCAN": {"optical_permittivity": 2.4, "static_permittivity": 4.5, "mean_longitudinal_optical_phonon_meV": 124}, "masses_of_one_band_and_valley_in_HSE06": {"electron": {"density_of_states": 0.49, "harmonic_mean": 0.49}, "hole": {"density_of_states": 4.2, "harmonic_mean": 3.0}}}, "notes_on_the_results": {"notes_with_values_in_HSE06_unless_they_name_another_method": ["A level that involves a strongly relaxed state can depend on the cell. "]}, "run_times": ["HSE06 relaxation and search for lower electronic states in our DFT code, 3 runs (145 atoms): 20 to 34 s each on one H100.", "HSE06 in our DFT code: both charges' relaxations, the points of both curves, and the searches for lower electronic states (145 atoms): 118 s on one H100.", "HSE06 relaxation of the perfect supercell, and band edges in the primitive cell, in our DFT code (144 atoms): 15 s on one H200.", "HSE06 electron–phonon couplings with the band edges in our DFT code (145 atoms): 109 s on one H100.", "DD-r²SCAN in our DFT code: both charges' relaxations, the points of both curves, and the searches for lower electronic states (145 atoms): 227 s on one H100.", "DD-r²SCAN relaxation of the perfect supercell, and band edges in the primitive cell, in our DFT code (144 atoms): 16 s on one H200.", "HISS in our DFT code: both charges' relaxations, the points of both curves, and the searches for lower electronic states (145 atoms): 348 s on one H100.", "HISS relaxation of the perfect supercell, and band edges in the primitive cell, in our DFT code (144 atoms): 24 s on one H200.", "r²SCAN in our DFT code: both charges' relaxations, the points of both curves, and the searches for lower electronic states (145 atoms): 568 s on 32 vCPUs (Intel Xeon 6975P-C).", "r²SCAN relaxation of the perfect supercell, and band edges in the primitive cell, in our DFT code (144 atoms): 10 s on 32 vCPUs (AMD EPYC)."]}